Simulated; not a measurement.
{"formula": "BaIr2Sn2", "space_group": "P4/nmm", "property": "optical response and colour of a metal", "method": {"name": "r²SCAN", "program": "dft", "known_error": "In our tests on 21 metals, its reflectance near 633 nm missed the measured one by 4 percentage points in the median, but by 19 to 28 in copper, TiN and AuAl₂, and in an earlier test by 38 in VN."}, "notes": ["The spectrum is that of independent particles, without local fields or spin–orbit coupling. The free electrons' damping isn't calculated, but taken as 0.1 eV. The transitions between bands are smeared by 0.1 eV, and their lifetimes, which would smooth peaks and dips, are left out.", "A reflectance is a flat surface's at normal incidence, and the colour is that of its mirror reflection in daylight. They and ε are means over polarisations. The film is free-standing and has that mean ε, and the sunlight is AM1.5G. The sphere is far smaller than the wavelength, and a value for a range is a mean over photon energy. The dip is the lowest clear local minimum from 390 to 750 nm, and its place is only rough.", "The lowest plasmon is taken as the first energy at which ε₁ rises through zero with an ε₂ under 2, or under 5 if that zero is sharp. The strongest peak of energy loss can lie far higher. Over 8 eV ε₁ often grazes zero, so the plasmon can be many eV wide, and another zero could have counted. Its energy hasn't been tested against measurement."], "structure": {"origin_choice": 2, "cell": {"a": 4.592, "c": 11.035}, "sites": [["Ba", "2c", 0.25, 0.25, 0.2459], ["Ir", "2a", 0.75, 0.25, 0], ["Ir", "2c", 0.25, 0.25, 0.6276], ["Sn", "2b", 0.75, 0.25, 0.5], ["Sn", "2c", 0.25, 0.25, 0.8755]], "relaxed_in": "r²SCAN", "starting_structure": "a calculated one from the Open Quantum Materials Database"}, "values": {"unscreened_plasma_energy_of_free_electrons_eV": 3.4, "least_unscreened_plasma_energy_over_polarisations_eV": 1.86, "polarisation_of_plasmon_and_onset": "across c", "lowest_plasmon_eV": 11.99, "interband_onset_eV": null, "reflectance_percent": {"450 nm": 48, "550 nm": 54, "633 nm": 49, "650 nm": 50}, "permittivity_at_633_nm": {"ε1": -0.63, "ε2": 15}, "dip_in_reflectance": {"wavelength_nm": 630, "reflectance_percent": 49}, "interband_ε2": {"0.5 eV": 62, "0.75 eV": 46, "1 eV": 45, "1.25 eV": 31, "1.5 eV": 20, "2 eV": 15, "3 eV": 8.6, "5 eV": 6.6}, "plasmonic_quality_−ε1/ε2_at_633_nm": 0.04, "colour_CIELAB": {"L*": 77, "a*": -4, "b*": 4, "C*": 6}, "sunlight_absorbed_by_an_opaque_piece_percent": 42, "daylight_through_a_10_nm_film_percent": 29, "width_of_hyperbolic_range_eV": 0.0, "absorption_of_a_small_sphere_in_water_um2_per_um3": {"400 to 700 nm": 23, "700 to 1350 nm": 5.9}, "mean_interband_ε2_from_800_to_2500_nm": 39}, "ground_state": {"method": "r²SCAN", "program": "dft", "energy_above_hull_meV_per_atom": 14, "magnetic_order": "none"}, "notes_on_the_results": {"notes": ["The free electrons' plasma energy is 3.40 eV (4.0 across c and 1.9 along c). The plasmon is given for light polarised across c, where the crystal conducts best. That polarisation's ε₁ first rises through zero at 3.81 eV, but with an ε₂ of 5.2 that is too damped to count as a plasmon. The lowest zero that is sharp, or has little loss, is the plasmon at 11.99 eV.", "Up to 8 eV, the mean ε₂ of the transitions between bands has local peaks of 63 at 0.5 eV and 6.9 at 5.9 eV. For light polarised across c, the ε₂ of the transitions between bands is already over 1 at 0.3 eV, the lowest energy that is looked at, so no onset is given. A clear window, in which it stays under 1 just above the plasmon, is looked for only where the plasmon lies under 5 eV.", "At 633 nm, depending on the polarisation, it reflects 52% across c and 45% along c, a contrast of 6 points by the unrounded values.", "Between 0.5 and 5 eV, a small sphere of it in water absorbs with its most prominent peak at 3.56 eV, where its cross-section for each volume is 52 μm² per μm³ and ε is −1.7 + 6.0i for the polarisation that absorbs most. The sphere's plasmon needs ε₁ near −3.5 and a small ε₂.", "From 0.3 eV, the lowest energy that is looked at, to 0.91 eV, ε₁ is negative for one polarisation and positive for another, and that is the widest of several such stretches. But to count as hyperbolic it has to be larger in size than ε₂ in both, and no such range is 0.05 eV wide. Within that stretch it comes nearest at 0.32 eV, where ε is −77 + 93i across c and 49 + 69i along c."]}, "run_times": {"this_property": ["r²SCAN single point with independent-particle optics (10 atoms, 256 k-points, 128-point k-mesh for the optics, 172 bands, k·p interpolation between the k-points): 77 s on 4 vCPUs (AMD EPYC)."]}}